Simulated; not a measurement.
{"formula": "YSc3Te2", "space_group": "C2/m", "property": "magnetic ground state among collinear orders", "method": {"name": "r²SCAN+rVV10", "program": "dft", "known_error": "On metals with no moment on V to Ni or in an f shell in our tests, it told rightly whether a magnet has a net moment or is an antiferromagnet in 4 of 7, gave moments to 7 of 18 that have no magnetic order, and made weak magnets' moments several times too large. Its competing phases and elements may have used any of our builds. Put on one zero, their energies agreed within 0.13 meV per atom in nine of ten, but about one magnetic run in fifty ended in another state."}, "notes": ["The moments are spins alone, and a site's is that within a sphere whose radius is about 0.4 of its atom's shortest bond.", "A label such as Sc1 counts that element's sites, in the structure's order.", "The values with spin–orbit coupling rest on a further run, with no atom moved and the spins started along c. All the others leave it out.", "r²SCAN+rVV10 can give a metal moments that are too large, or that the real one lacks, and can choose the wrong order."], "caution": "Some of these results are doubtful; see the notes after them.", "structure": {"cell": {"a": 15.13, "b": 4.022, "c": 11.488, "beta": 117.87}, "sites": [["Y", "4i", 0.1344, 0, 0.0632], ["Sc", "4i", 0.0415, 0, 0.3594], ["Sc", "4i", 0.2826, 0, 0.6114], ["Sc", "4i", 0.383, 0, 0.4025], ["Te", "4i", 0.1926, 0, 0.8141], ["Te", "4i", 0.4814, 0, 0.844]], "relaxed_in": "r²SCAN+rVV10", "starting_structure": "a calculated one from the Alexandria database"}, "values": {"magnetic_order": "ferromagnetic", "kind_of_order_is_decided_in_this_method": false, "net_moment_μB_per_formula_unit": 1.12, "magnetisation_T": 0.084, "site_moments_μB": {"Sc1": 0.24, "Sc2": 0.06, "Sc3": 0.34}, "spin_polarisation_at_fermi_level_percent": -8, "with_spin_orbit": {"sizes_of_spin_moments_μB": {"Sc": {"from": 0.07, "to": 0.33}}, "net_spin_moment_μB_per_formula_unit": 1.12}, "without_it_on_the_same_k_points": {"sizes_of_spin_moments_μB": {"Sc": {"from": 0.07, "to": 0.33}}, "net_spin_moment_μB_per_formula_unit": 1.12}, "list_of_orders": [{"order": "parallel spins", "energy_meV_per_magnetic_atom": 0}, {"order": "spins opposed in none of the Sc1–Sc1 pairs at 3.98 Å, none of the Sc1–Sc3 pairs at 4.95 Å, none of the Sc1–Sc1 pairs at 5.94 Å and all at 7.75 Å", "energy_meV_per_magnetic_atom": 0.9}, {"order": "spins opposed in none of the Sc1–Sc1 pairs at 3.98 Å, all of the Sc1–Sc3 pairs at 4.95 Å, all of the Sc1–Sc1 pairs at 5.94 Å and none at 7.75 Å", "energy_meV_per_magnetic_atom": 1.9}]}, "ground_state": {"method": "r²SCAN+rVV10", "program": "dft", "energy_above_hull_meV_per_atom": 62}, "notes_on_the_results": {"notes": ["By their coarse meshes of k-points, the list's energies can be several meV off.", "The polarisation is averaged over about 0.1 eV, and is negative since it favours the minority spin.", "The magnetic order is undecided, since the lowest states are too close to rank with confidence. One of them has opposed spins and no net moment, and the values are for another.", "This is the lowest state found from 27 collinear starts. The list's distances and energies, per magnetic atom, are from rougher runs with fewer k-points, on the structure relaxed from parallel spins. With the full k-points, and relaxed only where that promised a gain, the best other state lies 1.0 meV per magnetic atom higher. The list leaves out further states, from +3.2 up. The atoms that count as magnetic here are 2/3 of the Sc."]}}